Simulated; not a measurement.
{"formula": "SrAlB3O7", "space_group": "Cmme", "property": "band gap under pressure", "method": {"name": "r²SCAN, from cells of slightly less and more volume with the shape and atoms relaxed, at 0 K", "program": "dft", "known_error": "In our tests of r²SCAN on nine mostly stiff crystals without moments, the gap's dE/d ln V was on average 1.0 eV from the measured one and its dE/dP 7 meV per GPa, though a soft crystal's error per GPa can be many times that."}, "notes": ["The remaining notes are on the crystal's structure and ground state.", "The gap in r²SCAN is typically 20 to 30% too narrow, by our tests."], "structure": {"cell": {"a": 8.089, "b": 11.849, "c": 4.41}, "sites": [["Sr", "4e", 0.25, 0.25, 0], ["Al", "4c", 0, 0, 0], ["B", "4b", 0.25, 0, 0.5], ["B", "8m", 0, 0.1353, 0.4629], ["O", "4g", 0, 0.25, 0.3462], ["O", "8m", 0, 0.1282, 0.7779], ["O", "16o", 0.145, 0.072, 0.304]], "relaxed_in": "r²SCAN", "starting_structure": "a guess, made by putting other elements into another crystal's structure, and relaxing or resizing it with learned potentials"}, "values": {"gap_slope_with_pressure_meV_per_GPa": 13.0, "gap_slope_with_log_volume_eV": -2.55, "least_direct_gap_slope_with_log_volume_eV": -2.55, "hydrostatic_bulk_modulus_GPa": 197}, "ground_state": {"method": "r²SCAN", "program": "dft", "energy_above_hull_meV_per_atom": 0, "band_gap_eV": 6.2, "magnetic_order": "none"}, "notes_on_the_results": {"notes": ["With 2% less and more volume (steps of 0.02 in ln V), and the shape and atoms relaxed, the pressure changes by +4.09 and −3.77 GPa, which is a bulk modulus of 197 GPa. Each 1% of volume changes a by 0.39%, b by 0.26% and c by 0.36%.", "The r²SCAN gap changes by +49 meV when squeezed and by −53 meV when stretched, so dE/d ln V is −2.55 eV and dE/dP is 13.0 meV per GPa.", "The gap stays direct, so the least direct gap has nearly the same slope."]}, "run_times": {"this_property": ["r²SCAN relaxation in a fixed cell, 6 runs (24 atoms, 224 k-points): from 11 s (2 steps) to 22 s (5 steps) on 16 vCPUs (AMD EPYC), summing to 95 s.", "r²SCAN single point with band energies, 3 runs (24 atoms, 54 k-points, bands at 35 k-points): 5 to 9 s each on 16 vCPUs (AMD EPYC), summing to 22 s.", "Together these used 31 vCPU-minutes."]}}